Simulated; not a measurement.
{"formula": "La4BiSb2N2", "space_group": "C2/m", "property": "Mössbauer parameters", "of": {"nucleus": "121Sb"}, "method": {"name": "r²SCAN+rVV10", "program": "dft", "known_error": "In our tests its isomer shifts missed 16 measured ones by 0.5 mm/s on average, and its quadrupole couplings missed 83 measured ones of various elements, three of them Sb's, by 10% in the median."}, "notes": ["The parameters are for atoms at rest. Velocities are for the γ ray of 37.13 keV. The coupling is eQVzz, for the ground level's tabulated quadrupole moment Q of −543 mb (Stone, IAEA, INDC(NDS)-0833, 2021).", "The isomer shift is against InSb, from the density at the nucleus by a straight line that is fitted to the measured shifts of 16 sites. In our tests that line put InSb itself at +0.47 mm/s, and not at zero. How well it ranks similar crystals hasn't been tested.", "Spin–orbit coupling is left out, which can move the gradients at and beside Bi and Sb. In our tests it moved some heavy elements' by next to nothing, and Bi's in Bi₂Se₃ by over half."], "structure": {"cell": {"a": 17.94, "b": 4.098, "c": 7.549, "beta": 113.26}, "sites": [["La", "4i", 0.2234, 0, 0.2757], ["La", "4i", 0.4416, 0, 0.6272], ["Bi", "2a", 0, 0, 0], ["Sb", "4i", 0.1192, 0, 0.7691], ["N", "4i", 0.3176, 0, 0.6153]], "relaxed_in": "r²SCAN+rVV10", "starting_structure": "a calculated one from the Alexandria database"}, "values": {"sites": {"Sb": {"isomer_shift_mm_per_s": 0.23, "quadrupole_coupling_mm_per_s": 7.86, "Vzz_1e21_V_per_m2": -17.9, "asymmetry": 0.49, "Vzz_axis": "at 87° to its shortest bond (to Bi)"}}}, "ground_state": {"method": "r²SCAN+rVV10", "program": "dft", "energy_above_hull_meV_per_atom": 89, "magnetic_order": "none"}, "notes_on_the_results": {"notes": ["By Löwdin's projections, Sb's valence shell holds 1.65 s and 3.79 p electrons, of which the p orbital along the axis of Vzz holds 1.39 electrons, and the two across it 1.20 each on average. These counts move charge from anions to cations, so they compare only between sites with like neighbours, and to about 0.03 electron. In our tests an imbalance of under 0.2 electron followed the gradient poorly. In a few test crystals an s electron was worth about −19 mm/s of shift, and a p electron +1."]}, "run_times": {"this_property": ["r²SCAN+rVV10 single point with electric field gradients, 2 runs (9 atoms): 27 s (800 k-points) and 51 s (1,760 k-points) on 16 vCPUs (AMD EPYC).", "r²SCAN+rVV10 single point (9 atoms, 405 k-points): 16 s on 16 vCPUs (AMD EPYC).", "Together these used 25 vCPU-minutes."]}}